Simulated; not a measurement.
{"series": "surface segregation, as the cover changes (dopant: Te; crystal: Si; face: (001)-2×1; strain: strained by +3.0% in its plane)", "what_changes": "the cover", "about": "These values are gathered from the members' own records, and the series may have further members that aren't given here. A pair of members is compared in the methods that have both. The methods disagree on it if two put it in opposite orders, each by more than any stated margin, and it's otherwise too close to tell if one is within that margin. Signs are counted likewise. A percentage is null where the mean size is within the margin. Agreement between methods doesn't show that they're right.", "quantities": [{"quantity": "the segregation energy from a deep layer to the lowest site in the outermost layer of the atoms that it replaces, with any cover left in place, in eV", "methods_and_checks": ["Plane-wave PAW DFT on slabs in the DFT code, with no zero-point terms. The structures were relaxed with r²SCAN+rVV10, and any other method is a single point on those. This sort of step missed our check against measurements. Against 6 measured segregation enthalpies on Si(001) and Ge(001), r²SCAN+rVV10 was off by 0.29 eV on average (53% of their mean size), and too low in 4. On the same structures the error was 0.30 eV (53%) in HSE06-D3(BJ), 0.26 eV (47%) in rev-vdW-DF2, 0.28 eV (51%) in RPBE. Of 9 differences over 0.3 eV between those cases, r²SCAN+rVV10 had the right sign in 8, and was off by 0.39 eV (72%) on average. The references are all one laboratory's, from growth that may not have reached equilibrium, and no compound was checked. RPBE has no dispersion term, so can put a state that dispersion binds, as it does a large adsorbed molecule, far too high. The methods' agreement is therefore also counted without it. "], "members": [{"member": "H", "note": "The program warned of one of its states in HSE06-D3(BJ).", "r²SCAN+rVV10": 0.68, "HSE06-D3(BJ)": 0.63, "rev-vdW-DF2": 0.66, "RPBE": 0.65}, {"member": "none", "note": "Its own record lists a doubt. The program warned of one of its states in HSE06-D3(BJ).", "r²SCAN+rVV10": -3.0, "HSE06-D3(BJ)": -3.06, "rev-vdW-DF2": -2.82, "RPBE": -2.92}], "agreement": {"margin": 0.03, "all methods but RPBE": {"on_each_member's_sign": {"agree": 2, "disagree": 0}, "on_each_pair's_order": {"agree": 1, "disagree": 0}}, "all methods": {"on_each_member's_sign": {"agree": 2, "disagree": 0}, "on_each_pair's_order": {"agree": 1, "disagree": 0}}, "HSE06-D3(BJ) against r²SCAN+rVV10": {"on_each_member's_sign": {"agree": 2, "disagree": 0}, "on_each_pair's_order": {"agree": 1, "disagree": 0}, "mean_difference": -0.055, "mean_absolute_difference_as_percent_of_the_mean_size": 3.0, "mean_absolute_difference_in_changes_between_members_as_percent_of_their_mean_size": 0.3}, "rev-vdW-DF2 against r²SCAN+rVV10": {"on_each_member's_sign": {"agree": 2, "disagree": 0}, "on_each_pair's_order": {"agree": 1, "disagree": 0}, "mean_difference": 0.08, "mean_absolute_difference_as_percent_of_the_mean_size": 5.4, "mean_absolute_difference_in_changes_between_members_as_percent_of_their_mean_size": 5.4}, "RPBE against r²SCAN+rVV10": {"on_each_member's_sign": {"agree": 2, "disagree": 0}, "on_each_pair's_order": {"agree": 1, "disagree": 0}, "mean_difference": 0.025, "mean_absolute_difference_as_percent_of_the_mean_size": 3.0, "mean_absolute_difference_in_changes_between_members_as_percent_of_their_mean_size": 3.0}}}, {"quantity": "the segregation energy from a deep layer to the lowest site in the second outermost layer of the atoms that it replaces, with any cover left in place, in eV", "methods_and_checks": ["Plane-wave PAW DFT on slabs in the DFT code, with no zero-point terms. The structures were relaxed with r²SCAN+rVV10, and any other method is a single point on those. This sort of step missed our check against measurements. Against 6 measured segregation enthalpies on Si(001) and Ge(001), r²SCAN+rVV10 was off by 0.29 eV on average (53% of their mean size), and too low in 4. On the same structures the error was 0.30 eV (53%) in HSE06-D3(BJ), 0.26 eV (47%) in rev-vdW-DF2, 0.28 eV (51%) in RPBE. Of 9 differences over 0.3 eV between those cases, r²SCAN+rVV10 had the right sign in 8, and was off by 0.39 eV (72%) on average. The references are all one laboratory's, from growth that may not have reached equilibrium, and no compound was checked. RPBE has no dispersion term, so can put a state that dispersion binds, as it does a large adsorbed molecule, far too high. The methods' agreement is therefore also counted without it. "], "members": [{"member": "H", "note": "The program warned of one of its states in HSE06-D3(BJ).", "r²SCAN+rVV10": -0.35, "HSE06-D3(BJ)": -0.28, "rev-vdW-DF2": -0.35, "RPBE": -0.46}, {"member": "none", "note": "Its own record lists a doubt. The program warned of one of its states in HSE06-D3(BJ).", "r²SCAN+rVV10": -1.18, "HSE06-D3(BJ)": -1.24, "rev-vdW-DF2": -1.15, "RPBE": -1.23}], "agreement": {"margin": 0.03, "all methods but RPBE": {"on_each_member's_sign": {"agree": 2, "disagree": 0}, "on_each_pair's_order": {"agree": 1, "disagree": 0}}, "all methods": {"on_each_member's_sign": {"agree": 2, "disagree": 0}, "on_each_pair's_order": {"agree": 1, "disagree": 0}}, "HSE06-D3(BJ) against r²SCAN+rVV10": {"on_each_member's_sign": {"agree": 2, "disagree": 0}, "on_each_pair's_order": {"agree": 1, "disagree": 0}, "mean_difference": 0.005, "mean_absolute_difference_as_percent_of_the_mean_size": 8.5, "mean_absolute_difference_in_changes_between_members_as_percent_of_their_mean_size": 15.7}, "rev-vdW-DF2 against r²SCAN+rVV10": {"on_each_member's_sign": {"agree": 2, "disagree": 0}, "on_each_pair's_order": {"agree": 1, "disagree": 0}, "mean_difference": 0.015, "mean_absolute_difference_as_percent_of_the_mean_size": 2.0, "mean_absolute_difference_in_changes_between_members_as_percent_of_their_mean_size": 3.6}, "RPBE against r²SCAN+rVV10": {"on_each_member's_sign": {"agree": 2, "disagree": 0}, "on_each_pair's_order": {"agree": 1, "disagree": 0}, "mean_difference": -0.08, "mean_absolute_difference_as_percent_of_the_mean_size": 10.5, "mean_absolute_difference_in_changes_between_members_as_percent_of_their_mean_size": 7.2}}}]}